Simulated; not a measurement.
{"molecule": "SeMe(SH)", "what": "The cross section and rate for the ionisation of methyl(sulfanyl)selenium by electrons, with its polarisability, in the gas", "formula": "CH4SSe", "ligands": {"Me": "methyl", "SH": "sulfanyl"}, "about": "Each species is calculated as one molecule in vacuum, in its lowest form found. Molecules are chosen to fill series, and some have never been made.", "series": ["The ions of MMe(SH), in the gas", "The ions of Se(SH)X, in the gas", "The ions of SeMeX, in the gas", "The ions of SeMe₂₋ₙ(SH)ₙ, in the gas"], "method": {"structure": "The lowest form found of the neutral, a singlet, from starts that the learned potential OrbMol-v2 proposed. It was relaxed in ωB97X-D3(BJ), in PySCF.", "cross_section": "The binary-encounter-Bethe (BEB) model of Kim and Rudd (Phys. Rev. A 50, 3954), a formula with no fitted constant, on the binding and kinetic energies of Hartree–Fock orbitals from PySCF 2.15.1. Those are in def2-TZVP. The level with the largest share (95%) of the orbital that ωB97X-D3(BJ)'s ion lacks is moved to ωB97M-V's vertical ionisation energy, as is any that lies above that, and the others keep Hartree–Fock's energies, which are often too deep. The rates depend strongly on those levels, so they're rougher than the peak. It's the total over all the ions that a collision gives, but leaves out excitation followed by autoionisation. Orbitals of like energies are listed together. Atoms beyond Ne have that basis uncontracted, and SBKJC core potentials, after Huo and Kim (Chem. Phys. Lett. 319, 576). Ionisation from those cores is left out.", "on_G₀W₀'s_levels": "The same sum, on ωB97X-D3(BJ)'s orbitals in that basis, with their binding energies from PySCF's G₀W₀ (density-fitted, by analytic continuation), and with no level moved. Each estimates a band of the photoelectron spectrum, without spin–orbit coupling, though beyond about 20 eV a real band often breaks up into satellites. Levels that DFT puts deeper than 40 eV only keep DFT's energies, and are marked so. A level's make-up is Löwdin's, in the free atoms' orbitals.", "dipole_and_polarisability": "ωB97M-V without its VV10 term, in PySCF, with all electrons in x2c-TZVPPall and diffuse functions. The polarisability is the electronic part alone, from the dipole in small static fields."}, "checks_against_measurements": ["On 13 measured peak cross sections of main-group molecules (etchants, CO2 and halides of Si, Ga, Ge and Sn), BEB on Hartree–Fock's levels is off by a mean of 1.54 Å² (20.6%), and it misses the limits that were set beforehand (20% in values, 50% in their differences, and 85% of those with the right sign). Its mean signed error is -9.8%, and its largest is 3.71 Å². Its differences between related molecules are 38% off, and 10 of the 11 that are clearly not zero have the right sign. On those 13, BEB on G₀W₀'s levels is off by 22.7%, and misses the limits too. On 7 more (alcohols, oxides of nitrogen and C2H2), which are too few to judge, the two are off by 12.5% and 20.6%, or 16.1% and 19.5% with a rough value for SiMe4.", "The rates, and the cross sections away from the peak, aren't checked.", "On 240 measured photoelectron bands up to 20 eV, of 50 small closed-shell molecules with no metal (matched in order), G₀W₀ is off by a mean of 0.24 eV (1.6%) and at most 1.0 eV, which passes the limit of 3% that was set beforehand. On 58 measured first bands of closed shells, many with heavy atoms, G₀W₀ is off by a mean of 0.15 eV (1.3%) and at most 0.5 eV, which passes the limit of 3% that was set beforehand. Radicals' aren't checked.", "On 16 measured polarisabilities (of hydrides, halides, three metallocenes and OsO4), ωB97M-V is off by a mean of 0.31 Å³ (3.6%), which passes the limit of 6% that was set beforehand, as do its trends. It had no case like this one, so this counts as unchecked."], "vertical_ionisation_energy_eV": {"ωB97M-V": 8.86, "PBE0-D3(BJ)": 8.81, "r²SCAN-D4": 8.78, "B2GP-PLYP-D3(BJ)": 8.85, "CCSD(T)": 8.93}, "Hartree–Fock_orbitals_[binding_eV,kinetic_eV,electrons]": [[9.2, 17.7, 2, "moved to the ionisation energy"], [10.0, 20.6, 2], [12.0, 18.7, 2], [13.3, 20.8, 2], [15.0, 20.7, 2], [16.2, 24.3, 4], [22.2, 18.9, 2], [26.1, 23.3, 2], [28.5, 16.2, 2], [306.4, 436.0, 2]], "BEB_cross_section_Å²": {"10 eV": 0.284, "12 eV": 1.1, "15 eV": 2.64, "20 eV": 5.3, "30 eV": 8.67, "50 eV": 11.0, "70 eV": 11.2, "100 eV": 10.5, "200 eV": 7.86, "500 eV": 4.41, "1000 eV": 2.62}, "its_peak": {"eV": 62, "Å²": 11.2}, "BEB_rate_coefficient_for_Maxwellian_electrons_m³_per_s": {"kT = 2 eV": {"value": 5.4e-16, "with_the_methods'_highest_and_lowest_ionisation_energies": [5.3e-16, 5.6e-16]}, "kT = 3 eV": {"value": 3.7e-15, "with_the_methods'_highest_and_lowest_ionisation_energies": [3.6e-15, 3.7e-15]}, "kT = 5 eV": {"value": 2e-14, "with_the_methods'_highest_and_lowest_ionisation_energies": [2e-14, 2.1e-14]}, "kT = 10 eV": {"value": 9.1e-14, "with_the_methods'_highest_and_lowest_ionisation_energies": [9.1e-14, 9.2e-14]}}, "on_G₀W₀'s_levels": {"G₀W₀_levels_[binding_eV,kinetic_eV,electrons,make-up]": [[8.9, 18.1, 2, "87% Se 4p"], [9.7, 21.0, 2, "81% S 3p"], [11.6, 19.3, 2, "43% S 3p, 38% Se 4p"], [12.7, 21.2, 2, "32% Se 4p, 28% S 3p"], [14.2, 22.1, 2, "36% S 3p, 27% H 1s"], [15.2, 23.8, 4, "49% C 2p, 31% H 1s"], [19.9, 20.7, 2, "39% Se 4s"], [22.9, 24.1, 2, "33% S 3s, 29% C 2s"], [24.6, 14.7, 2, "37% Se 4s, 26% S 3s"], [280.3, 435.5, 2, "99% C 1s", "DFT's"]], "BEB_cross_section_Å²": {"10 eV": 0.309, "12 eV": 1.19, "15 eV": 2.87, "20 eV": 5.8, "30 eV": 9.53, "50 eV": 12.0, "70 eV": 12.1, "100 eV": 11.3, "200 eV": 8.41, "500 eV": 4.7, "1000 eV": 2.79}, "its_peak": {"eV": 61, "Å²": 12.2}, "BEB_rate_coefficient_for_Maxwellian_electrons_m³_per_s": {"kT = 2 eV": 5.8e-16, "kT = 3 eV": 4e-15, "kT = 5 eV": 2.2e-14, "kT = 10 eV": 1e-13}, "agreement": "Its first level, at 8.93 eV, is 1% above ωB97M-V's vertical ionisation energy. Its peak is 8% above that on Hartree–Fock's levels, and its rate at kT = 3 eV is 9% above theirs."}, "in_ωB97M-V": {"dipole_moment_D": 1.64, "mean_polarisability_Å³": 9.64}, "atoms_in_ωB97X-D3(BJ)_Å": "Se 0.000 0.000 0.000; C -0.639 -0.656 -1.713; H -1.497 -0.068 -2.032; H 0.182 -0.526 -2.419; H -0.901 -1.710 -1.642; S -1.836 -0.168 1.158; H -1.682 -1.432 1.580", "run_times": ["ωB97X-D3(BJ) relaxations of a neutral species, with its vibrations, and its single points in four functionals and with spin–orbit coupling, and its ions at that structure, its Hartree–Fock orbitals and its dipole in small fields, in PySCF (7 atoms): 189 s on 4 vCPUs (AMD EPYC).", "ωB97X-D3(BJ) single points of a neutral and its cation, with the neutral's Hartree–Fock orbitals and G0W0 levels, in PySCF (7 atoms): 36 s on 4 vCPUs (AMD EPYC)."]}